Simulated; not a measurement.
{"material": "amorphous Sb₃₀As₂₂Se₃₁Te₁₇", "family": "selector and phase-change alloys", "design": {"base": "As", "second": "Te", "second_percent": 17, "third": "Se", "third_percent": 31, "fourth": "Sb", "fourth_percent": 30}, "nominal_atomic_percent": {"As": 22.0, "Sb": 30.0, "Se": 31.0, "Te": 17.0}, "method": "One cell of this glass, which learned potentials quenched from the melt and DFT then relaxed. One cell's values scatter about the glass's. The melts were cooled under a load, which was chosen to bring six trial glasses near their measured densities. So fast a quench leaves more disorder than a real glass has, and the composition may really crystallise or unmix. VASP then calculated the cells in r²SCAN+rVV10 at one k-point, without spin. A cell counts as relaxed if no force is over 0.15 eV/Å. A learned potential proposes how the ions follow a strain or a field, and directions in which it slides are pinned. That can leave one cell's modulus a fifth too high. The moduli are Voigt's averages, an upper bound. Neighbours are counted within 0.4 Å of the sum of their covalent radii but not across four-membered rings, and their means are over the atoms. The mean bond length averages each kind of bond's median. The formation energy is from the elements' crystals and molecules, whose runs had their own cutoff and k-meshes, with no correction. The electrons' responses are plain r²SCAN's. The spectrum is of independent electrons on a finer mesh, with the empty bands raised by HSE06's shift. Tauc's line is fitted where α is 100,000 to 400,000 per cm. The index is at 1550 nm, from that spectrum alone. The index leaves out the defects' absorption, below the Tauc gap or under 0.25 eV in r²SCAN. A nearly gapless cell's index can be a fifth from the others'.", "check_against_measurements": {"summary": "Against measurements on chalcogenide films and glasses, this method's mean error, and its root-mean-square error in a change, were: density 3% low and 4% (32 cases, and 1 with no value); Young's modulus 14% low and 20% (32 cases); index 7% high and 11% (18 cases); dielectric constant κ 4% high and 24% (8 cases, and 2 with no value); Tauc gap 22% low and 29% (27 cases). Over amorphous materials of all sorts, they were 1% high and 2% for 50 bond lengths, and 1% high and 13% for 53 coordination numbers. Between like materials the Tauc gap did no better than predicting no change. There were too few cases to judge dielectric constant κ. No formation energy or thermal conductivity was compared.", "properties": {"density": {"bar": "met", "least_change_taken_as_resolved": "10%"}, "Young's modulus": {"bar": "missed, with an error in a change of 20%, against a bar of 13% and 44% for predicting no change", "least_change_taken_as_resolved": "22%"}, "refractive index": {"bar": "missed, with an error in a change of 11%, against a bar of 3.5% and 22% for predicting no change", "least_change_taken_as_resolved": "13%"}, "mean bond length": {"bar": "missed, with an error in a change of 2.7% among films, against a bar of 2% and 22% for predicting no change", "least_change_taken_as_resolved": "4%"}, "mean coordination number": {"bar": "missed, with an error in a change of 13% (15% among films), against a bar of 10% and 69% for predicting no change", "least_change_taken_as_resolved": "17%"}}, "failed": {"Tauc gap, between like materials": "an error in a change of 29%, against a bar of 9% and 24% for predicting no change"}}, "atoms_in_the_cell": {"As": 22, "Sb": 30, "Se": 31, "Te": 17}, "density_g_per_cm3": 5.264, "youngs_modulus_gpa": 17.847, "mean_coordination": 2.58, "mean_bond_length_angstrom": 2.661, "formation_energy_ev_per_atom": -0.029, "static_dielectric_constant": 23.224, "refractive_index": 3.808, "tauc_gap_ev": 0.936, "bulk_modulus_gpa": 16.319, "shear_modulus_gpa": 6.772, "electronic_dielectric_constant": 12.686, "hse06_gap_between_levels_at_gamma_ev": 1.07, "failures": [], "structure_from_the_learned_potential": {"cubic_cell_side_angstrom": 14.449, "positions_angstrom": {"As": [[9.379, 4.099, 10.009], [10.141, 2.717, 1.67], [14.049, 3.969, 1.531], [0.252, 3.486, 10.262], [9.236, 6.732, 10.532], [13.55, 10.435, 13.77], [1.811, 14.011, 14.31], [11.3, 12.339, 11.065], [1.401, 10.706, 12.859], [12.563, 11.466, 7.452], [13.206, 3.039, 8.325], [1.073, 2.56, 2.972], [1.533, 12.063, 1.43], [10.487, 5.566, 6.55], [10.574, 3.981, 12.254], [3.906, 2.71, 0.508], [13.541, 13.068, 11.914], [6.868, 13.82, 9.19], [5.18, 14.386, 3.462], [11.383, 4.632, 8.707], [2.636, 0.975, 1.674], [11.122, 12.255, 5.641]], "Sb": [[3.252, 11.51, 5.0], [10.315, 1.545, 6.076], [13.215, 4.81, 12.192], [7.906, 6.425, 1.459], [0.829, 6.461, 5.701], [8.716, 9.865, 3.592], [9.089, 2.001, 13.767], [13.984, 13.702, 7.502], [5.403, 9.068, 14.281], [4.257, 13.493, 9.566], [3.2, 4.19, 2.66], [6.885, 6.958, 7.44], [14.337, 3.558, 5.666], [6.275, 2.621, 10.748], [12.047, 0.679, 9.116], [10.528, 12.043, 13.687], [2.094, 3.772, 13.277], [4.438, 13.619, 13.536], [0.362, 9.868, 10.382], [8.826, 10.287, 9.1], [7.552, 12.47, 1.606], [5.758, 9.105, 10.883], [11.724, 7.049, 3.862], [3.558, 3.854, 8.497], [11.187, 8.381, 0.296], [8.722, 1.164, 3.485], [14.178, 10.239, 5.702], [4.967, 8.046, 4.171], [12.034, 0.799, 1.534], [2.125, 7.152, 11.671]], "Se": [[10.933, 6.065, 1.519], [5.056, 7.137, 1.602], [8.093, 8.853, 0.548], [9.644, 13.584, 6.986], [9.468, 7.933, 8.144], [0.559, 12.427, 10.028], [4.23, 11.815, 11.628], [2.507, 8.798, 13.837], [9.894, 10.159, 5.893], [11.46, 4.16, 4.89], [6.944, 13.74, 4.843], [1.85, 10.841, 7.109], [13.765, 2.523, 14.088], [13.797, 0.859, 11.094], [6.212, 10.113, 8.547], [3.953, 5.495, 12.444], [13.487, 7.971, 6.854], [7.098, 3.414, 3.437], [1.264, 5.504, 0.59], [6.582, 0.471, 1.489], [7.96, 12.491, 13.495], [11.524, 14.44, 13.546], [9.695, 6.041, 13.015], [14.261, 6.736, 3.302], [6.148, 10.245, 4.647], [11.469, 9.502, 2.713], [13.625, 11.761, 1.349], [13.734, 8.114, 14.406], [8.628, 9.406, 11.52], [7.67, 0.499, 11.167], [3.351, 8.471, 9.817]], "Te": [[1.229, 13.176, 3.838], [3.738, 1.26, 11.272], [4.932, 2.535, 4.465], [1.311, 5.571, 9.031], [6.865, 3.666, 13.483], [11.971, 9.81, 10.836], [2.119, 2.069, 6.851], [6.507, 6.343, 10.214], [8.288, 7.1, 4.214], [4.411, 5.538, 6.44], [2.436, 9.229, 3.579], [10.286, 13.171, 2.575], [12.358, 6.645, 10.066], [4.733, 11.441, 1.21], [8.155, 4.425, 7.077], [12.782, 0.602, 5.114], [6.043, 1.389, 7.776]]}}, "structure_relaxed_by_dft": {"cubic_cell_side_angstrom": 14.626, "positions_angstrom": {"As": [[9.936, 4.4, 10.235], [9.878, 2.832, 1.648], [14.329, 3.64, 1.402], [0.271, 3.293, 10.38], [9.151, 6.826, 10.677], [13.709, 10.75, 14.135], [2.015, 14.075, 14.571], [11.17, 12.512, 11.232], [1.212, 11.182, 12.921], [12.625, 11.763, 7.542], [13.218, 3.286, 8.539], [1.24, 2.273, 2.849], [1.656, 12.262, 1.695], [10.293, 5.779, 6.055], [11.069, 4.05, 12.475], [4.165, 2.916, 0.549], [13.309, 13.576, 11.988], [6.971, 13.795, 9.404], [5.038, 0.062, 3.633], [11.687, 5.242, 8.727], [2.958, 1.023, 1.594], [11.082, 12.218, 5.674]], "Sb": [[3.414, 11.654, 5.399], [10.394, 1.543, 5.935], [13.663, 4.788, 12.3], [8.846, 5.793, 0.765], [0.949, 6.542, 6.255], [9.072, 9.575, 3.682], [8.335, 1.892, 14.382], [13.862, 14.13, 7.423], [5.788, 8.701, 14.496], [4.285, 13.392, 9.557], [3.102, 4.23, 2.684], [7.016, 6.788, 7.334], [14.381, 3.766, 6.116], [6.053, 2.383, 10.676], [11.707, 0.932, 8.797], [10.57, 12.309, 13.901], [2.369, 3.921, 13.435], [4.556, 13.454, 13.589], [0.19, 10.407, 10.502], [8.839, 10.335, 9.19], [7.495, 12.602, 1.697], [5.647, 9.104, 10.818], [12.424, 7.025, 4.14], [3.658, 3.902, 8.561], [11.767, 8.477, 0.8], [8.591, 1.257, 3.578], [14.414, 10.511, 5.916], [5.089, 8.076, 4.107], [11.782, 0.883, 1.363], [2.09, 7.513, 11.85]], "Se": [[11.788, 6.073, 1.774], [4.795, 7.134, 1.67], [8.288, 8.431, 0.452], [9.673, 13.692, 6.953], [9.706, 7.858, 8.541], [0.217, 12.992, 10.172], [4.065, 11.768, 11.579], [2.603, 9.384, 13.661], [9.861, 10.12, 6.095], [11.487, 4.099, 4.874], [6.866, 14.208, 5.035], [1.806, 11.241, 7.404], [14.289, 2.363, 14.032], [12.961, 1.154, 11.138], [6.262, 10.041, 8.48], [3.967, 6.004, 12.819], [13.692, 8.21, 7.014], [7.028, 3.464, 3.385], [1.241, 5.423, 0.644], [6.395, 0.417, 1.426], [7.972, 12.206, 13.82], [10.919, 0.247, 13.622], [10.541, 6.236, 13.359], [0.303, 6.509, 3.67], [6.456, 10.226, 4.066], [12.178, 9.495, 3.203], [13.904, 12.253, 1.423], [14.253, 8.515, 0.186], [8.498, 9.77, 11.612], [7.555, 0.361, 11.4], [3.316, 8.421, 9.73]], "Te": [[1.573, 13.43, 4.071], [3.56, 1.012, 11.1], [4.887, 2.615, 4.529], [1.436, 5.49, 9.395], [7.055, 4.296, 13.65], [12.051, 10.044, 11.095], [2.131, 2.265, 6.852], [6.553, 6.309, 10.15], [8.522, 6.817, 4.176], [4.459, 5.685, 6.536], [2.596, 9.454, 3.877], [10.287, 13.411, 2.516], [13.009, 6.812, 10.329], [4.887, 11.322, 0.953], [8.371, 4.294, 7.093], [12.789, 0.49, 4.886], [6.368, 1.359, 8.017]]}}, "run_times": ["melt and quench on a learned NEP in LAMMPS, and an anneal on PET-MAD-S 1.6, 6 runs (100 atoms): 1,013 to 1,378 s each on 4 vCPUs (AMD EPYC).", "r²SCAN+rVV10 relaxation in VASP, 6 runs (100 atoms): 688 to 2,828 s each on 16 vCPUs (AMD EPYC).", "r²SCAN response to a field in VASP, 3 runs (100 atoms): 1,413 to 8,298 s each on 16 vCPUs (AMD EPYC, Intel Xeon).", "r²SCAN+rVV10 elastic constants in VASP, 6 runs (100 atoms): 851 to 2,918 s each on 16 vCPUs (AMD EPYC).", "HSE06 levels in VASP, 4 runs (100 atoms): 197 to 823 s each on 16 vCPUs (AMD EPYC).", "r²SCAN optical spectrum in VASP, 4 runs (100 atoms): 404 to 1,148 s each on 16 vCPUs (AMD EPYC, Intel Xeon).", "r²SCAN response to a field in VASP, with no result: 4,417 s on 16 vCPUs (Intel Xeon).", "r²SCAN+rVV10 force constants in VASP, 2 runs (100 atoms): 528 to 612 s each on 16 vCPUs (AMD EPYC)."]}